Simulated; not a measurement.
{"formula": "Na2S2O7", "space_group": "P-1", "property": "relaxed structure and formation energy", "method": {"name": "r²SCAN", "program": "dft", "known_error": "On oxides and halides in our tests, it missed measured formation enthalpies by 0.07 eV per atom and volumes by 1% on average. Its competing phases and elements may have used one too. Put on one zero, their energies agreed within 0.13 meV per atom in nine of ten, but about one magnetic run in fifty ended in another state."}, "notes": ["A learned potential took the relaxation's first steps, and DFT finished it. No distortion of lower symmetry was looked for, except any that an order of spins or orbitals brings, so the crystal may be unstable against one.", "The hull is built from a list of measured and predicted phases of these elements, in the same method. Most of those were relaxed by a learned potential and then loosely by DFT, which in a few left the potential's cell as it was.", "A label such as Na1 counts that element's sites, in the structure's order.", "The formation energy is relative to bcc Na, orthorhombic S₈ and O₂ molecules.", "The gap in r²SCAN is typically 20 to 30% too narrow, by our tests."], "values": {"formation_energy_eV_per_atom": -1.748, "energy_above_hull_meV_per_atom": 0, "cohesive_energy_eV_per_atom": 4.29, "band_gap_eV": 6.15, "gap_is_direct": false, "least_direct_gap_eV": 6.26, "density_g_per_cm3": 2.64, "volume_Å3_per_atom": 12.68, "magnetic_order": "none", "dimensions_of_bonding": 3, "is_polar": false, "nearest_neighbours_Å": {"S–O": 1.44, "Na–O": 2.32}, "neighbours": {"Na1": "7 O (6 at 2.32 to 2.44 and 1 at 2.93 Å) [1 more O at 3.47 Å]", "Na2": "7 O at 2.37 to 2.93 Å", "S1": "4 O (1 at 1.44, 2 at 1.45 and 1 at 1.62 Å)", "S2": "4 O (1 at 1.44, 2 at 1.45 and 1 at 1.67 Å)", "O1": "1 S at 1.45 Å and 3 Na (1 at 2.32, 1 at 2.42 and 1 at 2.93 Å)", "O2, O4, O5 and O7": "1 S at 1.44 to 1.45 Å and 2 Na at 2.33 to 2.49 Å", "O3": "1 S at 1.44 Å and 2 Na at 2.36 and 2.72 Å", "O6": "2 S at 1.62 and 1.67 Å (126° apart) and 1 Na at 2.93 Å"}, "shortest_distances_of_other_pairs_Å": {"Na–S": 3.22, "Na–Na": 3.52}, "lowest_mixture_of_other_formulas": [{"formula": "Na2SO4", "space_group": "Fddd", "share_of_atoms": 0.636, "formation_energy_eV_per_atom": -1.969, "structure_is_from": "the Materials Project"}, {"formula": "SO3", "space_group": "P2_1/c", "share_of_atoms": 0.364, "formation_energy_eV_per_atom": -1.117, "structure_is_from": "the Materials Project"}], "energy_above_that_mixture_meV_per_atom": -89}, "measured": ["Measured at an unlisted temperature: a = 6.729 Å, b = 6.770 Å, c = 6.797 Å, α = 84.00°, β = 63.22° and γ = 83.91° (Ståhl et al., Journal of Solid State Chemistry 178, 1697, 2005; COD 1535121). The relaxed volume is 1.7% larger. In the measured cell, the relaxed fractional coordinates put every atom within 0.08 Å of its measured place.", "Measured: density 2.658 g/cm³ (298 K).", "Measured: density 2.658 g/cm³.", "Measured: formation enthalpy -1938 kJ/mol (298 K).", "Measured: formation enthalpy -1925.1 kJ/mol (298 K).", "Measured: volume 12.47 Å³/atom (diffraction)."], "structure": {"cell": {"a": 6.751, "b": 6.818, "c": 6.861, "alpha": 83.57, "beta": 62.97, "gamma": 83.66}, "sites": [["Na", "2i", 0.1184, 0.1655, 0.255], ["Na", "2i", 0.2712, 0.3616, 0.6749], ["S", "2i", 0.2336, 0.6596, 0.2501], ["S", "2i", 0.3581, 0.8587, 0.8134], ["O", "2i", 0.0845, 0.8291, 0.35], ["O", "2i", 0.1161, 0.5101, 0.2172], ["O", "2i", 0.2061, 0.74, 0.7912], ["O", "2i", 0.2645, 0.0526, 0.8917], ["O", "2i", 0.3777, 0.5842, 0.3492], ["O", "2i", 0.4159, 0.739, 0.0096], ["O", "2i", 0.4183, 0.1437, 0.3639]], "relaxed_in": "r²SCAN", "before_relaxation": {"source": "a measured one from the Crystallography Open Database", "space_group": "P-1", "cell": {"a": 6.729, "b": 6.77, "c": 6.797, "alpha": 84, "beta": 63.22, "gamma": 83.91}, "sites": [["Na", "2i", 0.114, 0.1634, 0.2576], ["Na", "2i", 0.2717, 0.3651, 0.6811], ["S", "2i", 0.2327, 0.6577, 0.2458], ["S", "2i", 0.3604, 0.8605, 0.813], ["O", "2i", 0.0817, 0.8246, 0.3481], ["O", "2i", 0.1199, 0.5084, 0.2052], ["O", "2i", 0.2106, 0.7413, 0.7864], ["O", "2i", 0.2653, 0.0537, 0.8926], ["O", "2i", 0.3731, 0.5823, 0.3483], ["O", "2i", 0.4148, 0.7417, 0.0101], ["O", "2i", 0.4165, 0.1401, 0.3625]]}}, "notes_on_the_results": {"notes": ["Through its 7 O, Na1 shares edges with 3 Na and 1 S, and corners with 2 Na and 6 S. Through its 7 O, Na2 shares edges with 3 Na and 1 S, and corners with 2 Na and 5 S. Through its 4 O, S1 shares an edge with 1 Na, and corners with 6 Na and 1 S (S–O–S 126°). Through its 4 O, S2 shares an edge with 1 Na, and corners with 5 Na and 1 S (S–O–S 126°).", "Another structure of this formula, one built by analogy with a form of K₂S₂O₇, in space group C2/c, lies 15 meV per atom above the crystal.", "The relaxed crystal is itself among the listed phases, one from the Materials Project, and the Materials Project or the COD lists a sample in its space group.", "No moments survive from a start with parallel spins.", "The band gap is indirect, from the zone-boundary point k = (0.5, 0.5, 0) to Γ. The least direct gap lies at Γ. Here k is in the reciprocal axes of the conventional cell."]}, "run_times": {"relaxation_and_ground_state": ["The learned potential PET-MAD, first guess at the structure, which DFT may not use (22 atoms): 14 s on 4 vCPUs (Intel Xeon).", "r²SCAN single point, 2 runs (22 atoms): 9 s (36 k-points, spin-polarised) and 12 s (168 k-points) on 16 vCPUs (AMD EPYC).", "r²SCAN relaxation (22 atoms, 36 k-points, 7 steps): 9 s on 16 vCPUs (AMD EPYC).", "r²SCAN single point with band energies, 2 runs (22 atoms, 36 k-points): 8 s (bands at 14 k-points) and 13 s (bands at 125 k-points) on 16 vCPUs (AMD EPYC).", "Together these used 15 vCPU-minutes."]}}